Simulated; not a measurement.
{"formula": "Fe3As", "space_group": "Pm-3m", "property": "relaxed structure and formation energy", "method": {"name": "r²SCAN", "program": "dft", "known_error": "On magnetic metals in our tests, it missed measured formation enthalpies by 0.08 eV per atom and volumes by 2% on average. Its competing phases and elements may have used any of our builds. Put on one zero, their energies agreed within 0.13 meV per atom in nine of ten, but about one magnetic run in fifty ended in another state."}, "notes": ["A learned potential took the relaxation's first steps, and DFT finished it. No distortion of lower symmetry was looked for, except any that an order of spins or orbitals brings, so the crystal may be unstable against one.", "The hull is built from a list of measured and predicted phases of these elements, in the same method. Most of those were relaxed by a learned potential and then loosely by DFT, which in a few left the potential's cell as it was.", "In our tests the cohesive energies of 22 transition metals missed by 0.4 eV per atom on average, and a compound carries its elements' errors in proportion.", "The states at the Fermi level are averaged over about 0.1 eV.", "r²SCAN puts the magnetic metals Cr, Fe and Co too low in energy beside many of their compounds, so one that has been made can seem unstable, most of all where that element is among its competing phases. In our tests, the formation energies of CoSb, Co₂P, Zr₂Co, HfCo₂, FeGe, FeSi and Cr₃Si lay about 0.1 to 0.2 eV per atom above measured ones, but those of Pt's alloys with Cr or Fe (CrPt₃, FePt, FePt₃ and Fe₃Pt) lay about as far below.", "r²SCAN can give a metal moments that are too large, or that the real one lacks, and can choose the wrong order."], "values": {"formation_energy_eV_per_atom": -0.054, "energy_above_hull_meV_per_atom": 7, "cohesive_energy_eV_per_atom": 4.27, "band_gap_eV": 0.0, "states_at_fermi_level_per_eV_per_atom": 0.39, "unenhanced_sommerfeld_coefficient_mJ_per_K2_per_mol_of_atoms": 0.91, "density_g_per_cm3": 7.89, "volume_Å3_per_atom": 12.75, "magnetic_order": "ferromagnetic", "kind_of_order_is_decided_in_this_method": true, "net_moment_μB_per_formula_unit": 8.63, "dimensions_of_bonding": 3, "is_polar": false, "nearest_neighbours_Å": {"Fe–As": 2.62, "Fe–Fe": 2.62}, "neighbours": {"Fe": "8 Fe at 2.62 Å and 4 As at 2.62 Å", "As": "12 Fe at 2.62 Å [AsFe₁₂ cuboctahedron]"}, "lowest_mixture_of_other_formulas": [{"formula": "Fe14As", "space_group": "P-1", "share_of_atoms": 0.577, "formation_energy_eV_per_atom": -0.029, "structure_is_from": "our own calculations"}, {"formula": "FeAs", "space_group": "Pnma", "share_of_atoms": 0.423, "formation_energy_eV_per_atom": -0.105, "structure_is_from": "the Materials Project"}], "energy_above_that_mixture_meV_per_atom": 7}, "structure": {"cell": {"a": 3.708}, "sites": [["Fe", "3c", 0, 0.5, 0.5], ["As", "1a", 0, 0, 0]], "relaxed_in": "r²SCAN", "before_relaxation": {"source": "a calculated one from the Open Quantum Materials Database", "space_group": "Pm-3m", "cell": {"a": 3.68}, "sites": [["Fe", "3c", 0, 0.5, 0.5], ["As", "1a", 0, 0, 0]]}}, "notes_on_the_results": {"notes": ["Through its 4 As, Fe shares edges with 12 Fe, and corners with 20 Fe (Fe–As–Fe 120 to 180°).", "The formation energy is relative to ferromagnetic bcc Fe and black As (not its usual form).", "Another structure of this formula, one built by analogy with a form of Mn₃As, in space group Cmcm, lies 18 meV per atom above the crystal."]}, "run_times": {"relaxation_and_ground_state": ["The learned potential PET-OMat, first guess at the structure, which DFT may not use (4 atoms): 6 s on 4 vCPUs (AMD EPYC).", "r²SCAN single point, 11 runs: from 4 s (4 atoms, 686 k-points, light settings) to 35 s (8 atoms, 968 k-points, spin-polarised) on 4 vCPUs, summing to 2.0 min.", "r²SCAN single point, 2 runs (16 atoms, spin-polarised): 9 s (256 k-points, light settings) and 14 s (500 k-points) on 16 vCPUs (AMD EPYC).", "r²SCAN relaxation (4 atoms, 686 k-points, spin-polarised, 6 steps): 14 s on 4 vCPUs (AMD EPYC).", "r²SCAN relaxation, 4 runs (spin-polarised): from 8 s (8 atoms, 384 k-points, 7 steps) to 21 s (16 atoms, 196 k-points, 8 steps) on 16 vCPUs (AMD EPYC), summing to 48 s.", "r²SCAN single point with band energies (4 atoms, 4,394 k-points, bands at 146 k-points, spin-polarised): 24 s on 4 vCPUs (AMD EPYC).", "Together these used 30 vCPU-minutes."]}}